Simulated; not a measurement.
{"defect": "a vacancy of O", "place": "1.7 Å from the electrode's outer plane at interface 2", "stack": "amorphous SiO₂ between Pt(111) electrodes", "series": ["A vacancy of O, in a stack of amorphous SiO₂ between Pt(111) electrodes, by its depth", "A vacancy of O at the interface, for amorphous SiO₂ between electrodes, by the electrode"], "model": "The clean cell has 189 atoms and an area of 101 Å², with sides of 10.0 and 10.0 Å. It repeats the electrode and the oxide with no vacuum, so it's a shorted capacitor with two interfaces, whose outer planes of metal are 21.1 Å apart. The electrode is 5 atomic planes of fcc Pt(111). It has r²SCAN's lattice. The oxide has its exact formula, with no further oxygen for the electrode. The learned potential PET-MAD melted the oxide and cooled it over 19 ps to its bulk's density, with springs that kept the electrode whole, the silica fully bonded and the layers from mixing. r²SCAN took the lowest of 2 such stacks, tried 28 local disturbances on it (none of the last round lowered it by over 0.06 eV), and relaxed its atoms and period. It is one model, and a real interface has many structures. A barrier comes from a straight line through the oxide's inner potentials, extended towards the metal, though in a glass they can bend. ", "method": "Plane-wave PAW DFT, with waves that fade out about a cutoff of 510 eV and end at 561, a shifted 2×2×1 k-mesh and 0.2 eV of Gaussian smearing, extrapolated to none. The meta-GGA r²SCAN relaxed all the atoms. The screened hybrid HSE06, the meta-GGA LAK and the GGA PBEsol are single points on its structures. Each functional's last run had a search for lower electronic states, and a free spin unless a note says otherwise. A hybrid gives the oxide the widest gap of these, and is the least suited to the metal. The learned potential PET-MAD relaxed 13 starts at this site. r²SCAN relaxed 3 of the resulting forms. Before r²SCAN's lowest form was chosen, another learned potential relaxed 64 distortions of the best so far, which gave no new form to try. The lattice is the clean stack's. Every formation energy includes r²SCAN's step to a 4×4×1 mesh, which is +0.01 eV. The oxide's band edges are its bulk's in the same functional, lined up by the potential at its inner atoms. A glass's lie in the tails of its bands. The cell is neutral, so any charge on the defect comes from the electrodes, whose Fermi level sets it. Every value is for this cell's 9.9 × 10¹³ defects per cm², with no correction to a lone defect. Inside the oxide that density favours smaller charges, lowers a positive defect's levels and raises a negative one's. No value has vibrations or temperature.", "known_errors": "Against 10 measured barriers for electrons, in stacks with stoichiometric interfaces, HSE06 was 1.34 eV off on average (42% of their size), mostly too low. That failed our check, as it did no better between like cases than predicting no change. Against 8 measured barriers for electrons, in stacks with oxidised interfaces, HSE06 was 0.80 eV off on average (25% of their size), mostly too low. That failed our check, as it did no better between like cases than predicting no change. A defect's shift of the barrier had the measured sign in 9 of 9 cases in HSE06, as a median over sites, though 7 of those medians were under 0.1 eV. No formation energy or size of a shift was checked. Where this model's barriers differ from a real gate's, a defect inside the oxide can take another charge there, and its energy differs by about its charge times that. In r²SCAN, doubling the cell's area (at one k-point) lowered the formation energies of charged defects inside the oxide by 0.07 to 0.21 eV in HfO₂ (four cases, averaging 3.5% of their mean size) and by 0.4 to 0.5 eV in SiO₂ (three, 23%). It moved two in amorphous Al₂O₃ by −0.1 and +0.7 eV, the second of which had rebuilt the small cell's glass, and two at an interface by up to 0.06 eV. A harder search, from other random starts, agreed within 0.02 eV in 22 of 23 sampled cases, and lowered one O vacancy in a glass by 1.4 eV (23%). Both used only PET-MAD. Further starts from another learned potential lowered 5 of 50 cases by over 0.1 eV, by a median of 0.4 eV (19%) and up to 4.8, and the method says whether this case had those. No search annealed, so a lower form can still be missed, above all in a glass.", "notes": ["In r²SCAN the bonding also changed over 5 Å from the defect (Pt13–O132), which is particular to this model, and the bands' shifts include that dipole. Atoms there moved by up to 1.0 Å, so in another cell the energy could differ by half an eV or more.", "The barrier's shift is this form's, and not the defect's in general. In r²SCAN another form, in which no atom has left its site, is 0.66 eV higher, and at this cell's density shifts it by +0.05 eV instead of −0.20.", "With a free spin HSE06 makes a false magnet of this electrode (0.54 μB on its average atom), so its values here have no spin.", "With a free spin LAK makes a false magnet of this electrode (0.50 μB on its average atom), so its values here have no spin."], "conventions": "A formation energy exchanges atoms with O₂ molecules. Edges and peaks count from the Fermi level, and the near atoms' places from the defect, with z rising through the oxide from interface 1 to 2. The barrier runs from the Fermi level to the oxide's conduction edge. The bands' shift fades towards a far electrode because the two are shorted. The barrier's shift follows that of the bands back to the nearer interface, and a positive one raises the electrode's effective work function. A peak is one in the density of Kohn–Sham states on the oxide's atoms near the defect, between −5 and +2.8 eV, and isn't a charge transition level. An orbital of both spins that lay wholly on those atoms would count as two states. The energy of moving this site's O atom elsewhere is the vacancy's formation energy plus that of the O in its new place, in a separate cell with r²SCAN's structure, so the two don't interact. A negative scavenging energy means that the electrode's interior would take it. An O that is added at the interface often takes another's site and pushes that one along it or into the oxide, so its energy depends on this model's structure.", "the_site_in_the_clean_stack_in_r²SCAN": [{"atom": "O186", "bonds_angstrom": ["Si 1.62", "Pt 2.15", "Pt 2.23"], "bader_charge": -1.33}], "formation_energy_eV": {"HSE06": 2.08, "LAK": 2.14, "r²SCAN": 2.36, "PBEsol": 2.34}, "scavenging_energies_eV": {"between the electrode's inner atoms": {"HSE06": 2.76, "LAK": 2.68, "r²SCAN": 3.12, "PBEsol": 3.35}}, "electron_barrier_of_the_clean_interface_eV": {"HSE06": 4.08, "LAK": 3.38, "r²SCAN": 3.69, "PBEsol": 3.34}, "agreement_of_the_functionals": {"formation_energy": "the same sign in all, with a spread of 0.28 eV, or 13% of its mean size", "shift_of_the_barrier": "the same sign in all, with a spread of 0.01 eV, or 5% of its mean size"}, "relaxed_structure": {"r²SCAN": {"bonds_angstrom": {"Si92": {"O173": 1.65, "O128": 1.65, "O77": 1.65, "Pt4": 2.33}, "Pt4": {"Si92": 2.33, "Pt5": 2.72, "Pt8": 2.75, "Pt15": 2.81, "Pt1": 2.82, "Pt3": 2.83, "Pt7": 2.9, "Pt17": 3.08, "Pt18": 3.11}, "Pt5": {"Pt2": 2.71, "Pt4": 2.72, "Pt9": 2.74, "Pt19": 2.78, "Pt18": 2.79, "Pt8": 2.8, "Pt1": 2.8, "Pt6": 2.82, "Pt22": 2.82}}, "distances_across_the_vacancy_angstrom": {"Pt4–Pt5": {"now": 2.72, "clean": 2.85}, "Si92–Pt4": {"now": 2.33, "clean": 3.25}, "Si92–Pt5": {"now": 3.58, "clean": 3.54}}, "new_bonds_between_host_atoms_angstrom": {"Pt2–O132": 2.24, "Pt4–Si92": 2.33, "Pt13–O132": 2.32}, "largest_move_of_a_host_atom_angstrom": {"within 5 Å": 0.73, "beyond": 0.96}, "near_atoms_angstrom": {"Pt4": [-0.31, -0.87, 1.12], "Si92": [0.85, -0.86, -0.9], "Pt5": [0.43, 1.72, 1.55], "O77": [0.27, -0.4, -2.38], "O128": [2.3, -0.08, -0.89], "Pt8": [2.32, -0.34, 1.71], "O173": [1.24, -2.45, -1.05], "Pt1": [-2.3, 1.08, 1.58], "Si151": [3.52, 0.94, -0.5], "Pt15": [-3.02, -1.51, 1.46], "Pt7": [1.6, -2.99, 1.66], "Si142": [1.16, -0.09, -3.73], "Pt18": [-0.73, 0.6, 3.83], "Pt3": [-1.07, -3.55, 1.6], "Pt9": [3.07, 2.38, 1.26], "Pt2": [-1.39, 3.72, 1.62], "Pt21": [1.17, -1.41, 3.92], "Pt17": [-1.48, -2.0, 3.73], "Pt22": [1.98, 1.3, 3.86], "Pt6": [1.26, 4.41, 1.58], "Pt19": [0.01, 3.26, 3.83]}}}, "other_minima_without_the_electronic_search": {"r²SCAN": [{"eV_higher": 0.32}, {"eV_higher": 0.66}]}, "electrons": {"HSE06": {"oxide_edges_nearest_the_defect_in_the_clean_stack_eV": {"valence": -3.39, "conduction": 4.08}, "those_edges_as_the_layer_of_defects_shifts_them_eV": {"valence": -3.52, "conduction": 3.95}, "peaks_that_it_adds_in_that_gap": "none found", "bader_electrons_gained_by_the_electrode": 1.0, "bader_charges": {"Si92": 3.02, "Pt4": -0.58, "Pt5": -0.06}, "their_changes_from_the_clean_stack": {"Si92": -0.3, "Pt4": -0.77, "Pt5": -0.2}, "shift_of_the_oxide's_bands_eV_by_distance_from_that_interface": {"5 Å": -0.16, "8 Å": -0.08, "11 Å": -0.06, "14 Å": 0.03, "17 Å": 0.07}}, "LAK": {"oxide_edges_nearest_the_defect_in_the_clean_stack_eV": {"valence": -2.84, "conduction": 3.38}, "those_edges_as_the_layer_of_defects_shifts_them_eV": {"valence": -2.98, "conduction": 3.24}, "peaks_that_it_adds_in_that_gap": "none found", "bader_electrons_gained_by_the_electrode": 1.05, "bader_charges": {"Si92": 3.08, "Pt4": -0.62, "Pt5": -0.05}, "their_changes_from_the_clean_stack": {"Si92": -0.29, "Pt4": -0.8}, "shift_of_the_oxide's_bands_eV_by_distance_from_that_interface": {"5 Å": -0.16, "8 Å": -0.08, "11 Å": -0.07, "14 Å": 0.03, "17 Å": 0.07}}, "r²SCAN": {"oxide_edges_nearest_the_defect_in_the_clean_stack_eV": {"valence": -2.67, "conduction": 3.69}, "those_edges_as_the_layer_of_defects_shifts_them_eV": {"valence": -2.81, "conduction": 3.55}, "peaks_that_it_adds_in_that_gap": "none found", "bader_electrons_gained_by_the_electrode": 1.0, "bader_charges": {"Si92": 3.03, "Pt4": -0.59, "Pt5": -0.05}, "their_changes_from_the_clean_stack": {"Si92": -0.31, "Pt4": -0.77}, "spin_on_the_near_atoms_muB": 0.0, "shift_of_the_oxide's_bands_eV_by_distance_from_that_interface": {"5 Å": -0.16, "8 Å": -0.08, "11 Å": -0.07, "14 Å": 0.03, "17 Å": 0.07}}, "PBEsol": {"oxide_edges_nearest_the_defect_in_the_clean_stack_eV": {"valence": -2.29, "conduction": 3.34}, "those_edges_as_the_layer_of_defects_shifts_them_eV": {"valence": -2.43, "conduction": 3.2}, "peaks_that_it_adds_in_that_gap": "none found", "bader_electrons_gained_by_the_electrode": 0.91, "bader_charges": {"Si92": 2.9, "Pt4": -0.54, "Pt5": -0.05}, "their_changes_from_the_clean_stack": {"Si92": -0.36, "Pt4": -0.7, "Pt5": -0.18}, "spin_on_the_near_atoms_muB": 0.0, "shift_of_the_oxide's_bands_eV_by_distance_from_that_interface": {"5 Å": -0.15, "8 Å": -0.08, "11 Å": -0.06, "14 Å": 0.03, "17 Å": 0.07}}}, "run_times": ["search of the defect's forms with the learned potential PET-MAD, 3 runs (188 to 190 atoms): 167 to 265 s each on 16 vCPUs (AMD EPYC, Intel Xeon).", "relaxation with r²SCAN, 19 runs (188 to 190 atoms): 81 to 760 s each on 16 vCPUs (AMD EPYC, AMD EPYC 9755, Intel Xeon, Intel Xeon 6975P-C).", "single point with r²SCAN, 4 runs (188 to 190 atoms): 661 to 1,043 s each on 16 vCPUs (AMD EPYC, AMD EPYC 9R45, Intel Xeon).", "relaxations with a learned potential, and not DFT, 3 runs (188 to 190 atoms): 5 to 12 s each on one shared H100.", "single point with r²SCAN, 3 runs (188 to 190 atoms): 100 to 201 s each on 32 vCPUs (AMD EPYC, AMD EPYC 9755).", "single point with HSE06, 2 runs (189 atoms): 50 to 254 s each on one H200.", "single point with HSE06 (188 atoms): 2,482 s on 32 vCPUs (AMD EPYC 9755).", "single point with LAK, 4 runs (188 to 190 atoms): 237 to 2,340 s each on 16 vCPUs (AMD EPYC, AMD EPYC 9755).", "single point with PBEsol, 3 runs (188 to 190 atoms): 384 to 901 s each on 16 vCPUs (AMD EPYC, AMD EPYC 9755).", "survey of an interstitial's places with the learned potential PET-MAD, 2 runs (190 atoms): 88 to 112 s each on 16 vCPUs (AMD EPYC, Intel Xeon).", "single point with HSE06, 2 runs (190 atoms): 51 to 56 s each on one H100.", "single point with r²SCAN (190 atoms): 12 s on one H100.", "single point with LAK (190 atoms): 20 s on one H100.", "single point with PBEsol (190 atoms): 22 s on one H100.", "relaxation with r²SCAN (189 atoms): 16 s on one H100."]}